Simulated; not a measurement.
{"material": "amorphous Ti₀.₈Ta₀.₂O₂.₁ on InSb", "family": "amorphous insulators on silicon, germanium and other cubic channels", "design": {"channel": "InSb", "host": "Ti", "guest": "Ta", "share": 0.2, "nitrogen": 0}, "what": "one periodic stack of amorphous Ti₀.₈Ta₀.₂O₂.₁ and InSb(001), with two interfaces", "formula": "In48Ta12Ti48O138Sb40", "method": "A stack is periodic, with two abrupt interfaces on InSb(001), and has no native oxide, interlayer, hydrogen or fixed charge. Both of the channel's faces end in In. The insulator has just enough extra anions to take the electrons of the faces' cut bonds. The insulator was melted and quenched between the faces by the learned potential PET-MAD, with every mass set to 25 u, under restraints that keep the channel whole, its back bonds free of anions, the anions apart and the film unpolarised. Then r²SCAN relaxed it for up to about eight steps at one k-point, with the channel's inner planes held, and lined up the two sides by the potentials at their atoms. The insulator's edges are medians over 6 cells of the glass alone, which PET-MAD quenched and r²SCAN relaxed. They are from PBE0 with 1/ε∞ of exact exchange, in one snapshot of PET-MAD's zero-point and 300 K vibrations. The channel's edges are HSE06's at r²SCAN's lattice, with the valence edge raised as spin–orbit coupling raises r²SCAN's. The code is our DFT code, but for the channel's lattice and spin–orbit shift and the glass's ε∞, which are VASP's.", "check_against_measurements": {"summary": "This method failed its check, against internal photoemission from one group on 12 channels and photoemission from seven groups on silicon. Between channels, a change in the insulator's conduction edge over the channel's valence edge was 0.68 eV off (root mean square), where 0.5 was allowed and predicting no change gives 0.70. A change of insulator was 0.69 eV off for electrons, against 0.64, and 0.87 for holes, against 0.92. Without silica, both were about twice as far off as predicting no change. Against internal photoemission, the conduction edges of insulators other than silica lay 0.5 eV too low on silicon, on average, and 0.5 eV too high on germanium. Barriers for holes were 0.7 eV too high on average, and Al₂O₃'s and HfO₂'s on silicon 0.9 to 2.3 eV too high. Nine of the alloy channels weren't compared, SiGe among them. The channel's gap, which the barrier for electrons subtracts, is unchecked, as are the density, the permittivity and the bonds.", "properties": {}}, "caveats": ["The potential feels no long-range field, and it sets where the ions near the interface end up, and so the interface's dipole. Melting eight pairs again in r²SCAN moved their mean barriers by up to 0.7 eV, and the standard errors leave that out.", "A stack has a gap if r²SCAN gives it over 0.3 eV at its one k-point. The others are averaged in, and the mean is unsound if they are the majority.", "By our own rule, a cell is partly crystallised if its cations' strongest Bragg peak is over half a perfect crystal's. Glassy ones have 0.15 to 0.4 of it, and some lie between.", "The hybrid's gaps of these glasses can miss those of real films by about 2 eV either way. Silica's is 9.9 eV against a measured 8.9 (Afanas'ev and Stesmans, 2000)."], "caution": "Some of these results are doubtful; see the notes after them.", "this_stack": {"electron_barrier_ev": 1.734, "hole_barrier_ev": 3.114, "r2scan_gap_at_one_k_point_ev": 1.052}, "mean_of_all_stacks": {"electron_barrier_ev": 1.796, "hole_barrier_ev": 3.053, "percent_with_a_gap": 100.0}, "partly_crystallised": false, "strongest_bragg_peak_of_the_cations": 0.167, "mean_atom_of_the_channel_faces": {"bonds_to_insulator_anions": 2.438, "bonds_to_insulator_cations": 0.25, "bonds_along_the_face": 0.0, "share_with_under_four_bonds": 0.0}, "largest_force_left_ev_angstrom": 0.298, "quench_ps": 14.4, "structure_from_learned_potential": {"lattice_angstrom": [[13.113, 0.0, 0.0], [0.0, 13.113, 0.0], [0.0, 0.0, 33.803]], "sites_fractional": [["In", 0.0198, 0.0395, 0.4742], ["In", 0.2362, 0.2772, 0.4869], ["In", 0.0137, 0.559, 0.4935], ["In", 0.2864, 0.7857, 0.4718], ["In", 0.4895, 0.9857, 0.4772], ["In", 0.7234, 0.2365, 0.4705], ["In", 0.4979, 0.4839, 0.5068], ["In", 0.806, 0.7509, 0.5033], ["Sb", 0.1098, 0.3966, 0.4382], ["Sb", 0.3696, 0.1391, 0.4407], ["Sb", 0.1338, 0.8929, 0.4286], ["Sb", 0.3957, 0.6214, 0.4404], ["Sb", 0.6041, 0.3896, 0.4377], ["Sb", 0.8715, 0.1304, 0.4272], ["Sb", 0.6346, 0.8592, 0.4414], ["Sb", 0.8745, 0.6357, 0.4368], ["In", 0.0082, 0.2604, 0.3869], ["In", 0.2627, 0.0152, 0.3855], ["In", 0.0047, 0.7571, 0.3873], ["In", 0.2562, 0.5061, 0.3914], ["In", 0.4979, 0.2527, 0.3885], ["In", 0.7401, 0.9893, 0.3883], ["In", 0.5042, 0.752, 0.3891], ["In", 0.7457, 0.4994, 0.3897], ["Sb", 0.125, 0.125, 0.3394], ["Sb", 0.375, 0.375, 0.3394], ["Sb", 0.125, 0.625, 0.3394], ["Sb", 0.375, 0.875, 0.3394], ["Sb", 0.625, 0.125, 0.3394], ["Sb", 0.875, 0.375, 0.3394], ["Sb", 0.625, 0.625, 0.3394], ["Sb", 0.875, 0.875, 0.3394], ["In", 0.0, 0.0, 0.2909], ["In", 0.25, 0.25, 0.2909], ["In", 0.0, 0.5, 0.2909], ["In", 0.25, 0.75, 0.2909], ["In", 0.5, 0.0, 0.2909], ["In", 0.75, 0.25, 0.2909], ["In", 0.5, 0.5, 0.2909], ["In", 0.75, 0.75, 0.2909], ["Sb", 0.125, 0.375, 0.2425], ["Sb", 0.375, 0.125, 0.2425], ["Sb", 0.125, 0.875, 0.2425], ["Sb", 0.375, 0.625, 0.2425], ["Sb", 0.625, 0.375, 0.2425], ["Sb", 0.875, 0.125, 0.2425], ["Sb", 0.625, 0.875, 0.2425], ["Sb", 0.875, 0.625, 0.2425], ["In", 0.0, 0.25, 0.194], ["In", 0.25, 0.0, 0.194], ["In", 0.0, 0.75, 0.194], ["In", 0.25, 0.5, 0.194], ["In", 0.5, 0.25, 0.194], ["In", 0.75, 0.0, 0.194], ["In", 0.5, 0.75, 0.194], ["In", 0.75, 0.5, 0.194], ["Sb", 0.125, 0.125, 0.1455], ["Sb", 0.375, 0.375, 0.1455], ["Sb", 0.125, 0.625, 0.1455], ["Sb", 0.375, 0.875, 0.1455], ["Sb", 0.625, 0.125, 0.1455], ["Sb", 0.875, 0.375, 0.1455], ["Sb", 0.625, 0.625, 0.1455], ["Sb", 0.875, 0.875, 0.1455], ["In", 0.9973, 0.001, 0.0992], ["In", 0.2463, 0.2535, 0.0948], ["In", 0.9976, 0.4995, 0.0934], ["In", 0.2568, 0.741, 0.0989], ["In", 0.499, 0.0009, 0.0981], ["In", 0.7472, 0.2556, 0.0957], ["In", 0.5108, 0.486, 0.0961], ["In", 0.7569, 0.7428, 0.096], ["Sb", 0.1278, 0.3801, 0.0428], ["Sb", 0.3698, 0.1165, 0.0507], ["Sb", 0.1226, 0.8672, 0.0574], ["Sb", 0.3804, 0.6156, 0.0503], ["Sb", 0.628, 0.3716, 0.0411], ["Sb", 0.8758, 0.1252, 0.051], ["Sb", 0.6254, 0.8735, 0.0516], ["Sb", 0.8791, 0.6319, 0.0428], ["In", 0.987, 0.2511, 0.9992], ["In", 0.2498, 0.9704, 0.0055], ["In", 0.0063, 0.7818, 0.9966], ["In", 0.2419, 0.5404, 0.9934], ["In", 0.5036, 0.22, 0.9994], ["In", 0.726, 0.0246, 0.0073], ["In", 0.4839, 0.7662, 0.0058], ["In", 0.7289, 0.5315, 0.9951], ["O", 0.1607, 0.3233, 0.7277], ["O", 0.1547, 0.5478, 0.5215], ["O", 0.0038, 0.2256, 0.6652], ["O", 0.548, 0.0796, 0.7267], ["Ti", 0.4721, 0.4337, 0.6999], ["O", 0.0438, 0.8292, 0.5936], ["Ti", 0.2056, 0.4565, 0.698], ["Ti", 0.4867, 0.3737, 0.836], ["Ti", 0.7699, 0.7887, 0.6113], ["O", 0.4506, 0.9013, 0.7401], ["O", 0.3071, 0.2126, 0.8979], ["O", 0.3932, 0.8478, 0.8116], ["O", 0.2119, 0.3458, 0.5454], ["Ti", 0.465, 0.1786, 0.7082], ["O", 0.4382, 0.8259, 0.5836], ["Ti", 0.6982, 0.4744, 0.8054], ["Ti", 0.8322, 0.0681, 0.8361], ["Ti", 0.4243, 0.1441, 0.8813], ["O", 0.8781, 0.066, 0.9455], ["O", 0.3461, 0.2083, 0.7376], ["O", 0.468, 0.2027, 0.653], ["O", 0.7093, 0.956, 0.9487], ["O", 0.8571, 0.8951, 0.5954], ["O", 0.9311, 0.1254, 0.8673], ["O", 0.4506, 0.4421, 0.6459], ["O", 0.1135, 0.127, 0.7214], ["O", 0.2814, 0.4648, 0.5964], ["Ti", 0.9808, 0.9456, 0.6235], ["O", 0.2452, 0.1026, 0.9703], ["O", 0.1121, 0.5527, 0.8854], ["O", 0.7752, 0.8333, 0.6692], ["O", 0.7456, 0.4498, 0.7579], ["Ti", 0.2236, 0.3232, 0.6031], ["O", 0.9666, 0.7157, 0.5215], ["Ti", 0.3371, 0.5631, 0.8843], ["O", 0.2717, 0.6753, 0.9027], ["O", 0.5661, 0.6064, 0.5999], ["O", 0.1182, 0.229, 0.5914], ["Ti", 0.7756, 0.7261, 0.778], ["Ti", 0.6844, 0.5807, 0.5715], ["O", 0.6337, 0.3534, 0.8259], ["Ti", 0.3157, 0.777, 0.9433], ["O", 0.4907, 0.4182, 0.5719], ["Ti", 0.1222, 0.6601, 0.9241], ["Ta", 0.5098, 0.7721, 0.6304], ["O", 0.2238, 0.9174, 0.7194], ["O", 0.7224, 0.0543, 0.5665], ["O", 0.3641, 0.8986, 0.5045], ["Ti", 0.0526, 0.3551, 0.7729], ["Ta", 0.0668, 0.8072, 0.5378], ["O", 0.1926, 0.3851, 0.7935], ["O", 0.9668, 0.8421, 0.8345], ["O", 0.2716, 0.5583, 0.6736], ["Ti", 0.339, 0.3484, 0.9218], ["O", 0.1566, 0.7286, 0.6993], ["O", 0.8136, 0.4885, 0.8328], ["O", 0.8619, 0.3047, 0.603], ["O", 0.7629, 0.3213, 0.5202], ["O", 0.4998, 0.0056, 0.5407], ["O", 0.7686, 0.9691, 0.8652], ["Ti", 0.1902, 0.1672, 0.9322], ["Ti", 0.9349, 0.5597, 0.8231], ["O", 0.7569, 0.3174, 0.8918], ["Ti", 0.8404, 0.9949, 0.551], ["O", 0.0805, 0.9997, 0.7919], ["O", 0.2251, 0.1688, 0.6513], ["Ta", 0.8545, 0.3806, 0.5529], ["Ta", 0.5948, 0.9466, 0.7461], ["O", 0.984, 0.3823, 0.9121], ["O", 0.7982, 0.494, 0.9431], ["O", 0.2801, 0.882, 0.9119], ["O", 0.1867, 0.3846, 0.8718], ["O", 0.4836, 0.8835, 0.6615], ["O", 0.0495, 0.1824, 0.9469], ["O", 0.2949, 0.4871, 0.9337], ["Ti", 0.988, 0.9006, 0.7869], ["O", 0.9096, 0.4988, 0.5326], ["O", 0.9885, 0.9557, 0.7282], ["O", 0.0994, 0.9246, 0.6532], ["O", 0.6387, 0.8031, 0.7495], ["O", 0.7993, 0.4447, 0.6776], ["Ti", 0.8493, 0.926, 0.9395], ["O", 0.1779, 0.7512, 0.5141], ["O", 0.1364, 0.0573, 0.9011], ["O", 0.4263, 0.3103, 0.9571], ["O", 0.3891, 0.5733, 0.5492], ["O", 0.2074, 0.6989, 0.9693], ["O", 0.3486, 0.2636, 0.6023], ["Ta", 0.3552, 0.915, 0.6951], ["O", 0.7607, 0.7834, 0.8259], ["O", 0.1979, 0.3187, 0.9446], ["Ti", 0.857, 0.6976, 0.6829], ["O", 0.8528, 0.8273, 0.7526], ["O", 0.5285, 0.5021, 0.8171], ["O", 0.6073, 0.599, 0.9648], ["O", 0.2944, 0.8537, 0.6491], ["O", 0.8904, 0.016, 0.7926], ["O", 0.1058, 0.7838, 0.8901], ["O", 0.8159, 0.6682, 0.6327], ["O", 0.0866, 0.6039, 0.8047], ["Ti", 0.6753, 0.2447, 0.8612], ["Ti", 0.3792, 0.7664, 0.7661], ["O", 0.9552, 0.8071, 0.6828], ["Ti", 0.1345, 0.6621, 0.7588], ["O", 0.0237, 0.9288, 0.5187], ["O", 0.5482, 0.2115, 0.5743], ["O", 0.8266, 0.8107, 0.9028], ["O", 0.5466, 0.5342, 0.7199], ["O", 0.065, 0.7927, 0.7596], ["Ti", 0.1414, 0.9136, 0.9129], ["Ta", 0.0292, 0.1735, 0.5539], ["O", 0.9318, 0.5942, 0.7006], ["O", 0.4131, 0.4186, 0.8805], ["O", 0.2606, 0.695, 0.7737], ["O", 0.5708, 0.7921, 0.8406], ["O", 0.4582, 0.6307, 0.8764], ["Ti", 0.8905, 0.1568, 0.6785], ["O", 0.8081, 0.9063, 0.5145], ["O", 0.1324, 0.534, 0.7307], ["O", 0.4681, 0.0851, 0.925], ["Ti", 0.3508, 0.1316, 0.6334], ["O", 0.7756, 0.2306, 0.668], ["O", 0.7278, 0.9795, 0.7244], ["O", 0.2296, 0.8906, 0.5689], ["O", 0.2842, 0.5473, 0.836], ["Ta", 0.7601, 0.3528, 0.6389], ["O", 0.6215, 0.3418, 0.6318], ["O", 0.6632, 0.1387, 0.8988], ["O", 0.0158, 0.4338, 0.8182], ["Ti", 0.4356, 0.5383, 0.6024], ["O", 0.5157, 0.2433, 0.8636], ["O", 0.4851, 0.6831, 0.7748], ["O", 0.3528, 0.8552, 0.9889], ["O", 0.8788, 0.6261, 0.7808], ["Ta", 0.2698, 0.4838, 0.5398], ["O", 0.755, 0.7046, 0.5605], ["O", 0.8569, 0.3062, 0.9732], ["O", 0.1736, 0.3672, 0.6543], ["O", 0.6222, 0.1335, 0.497], ["Ti", 0.4884, 0.9261, 0.8358], ["Ti", 0.0203, 0.0993, 0.7589], ["O", 0.6438, 0.6172, 0.8719], ["O", 0.3955, 0.333, 0.8003], ["O", 0.129, 0.9038, 0.9647], ["Ti", 0.6062, 0.0458, 0.9269], ["O", 0.6685, 0.6216, 0.7919], ["Ta", 0.8502, 0.9172, 0.7062], ["O", 0.9498, 0.4053, 0.7406], ["O", 0.5179, 0.3109, 0.7154], ["O", 0.3736, 0.056, 0.6832], ["Ti", 0.6038, 0.6659, 0.7254], ["O", 0.9997, 0.7082, 0.9416], ["Ta", 0.115, 0.4264, 0.9184], ["O", 0.9936, 0.0527, 0.5915], ["Ti", 0.985, 0.0828, 0.9129], ["Ta", 0.6951, 0.8437, 0.8723], ["Ti", 0.9585, 0.7777, 0.8813], ["O", 0.9111, 0.1015, 0.5265], ["O", 0.4025, 0.663, 0.6324], ["O", 0.6374, 0.5489, 0.5254], ["O", 0.5862, 0.9731, 0.7993], ["O", 0.7444, 0.1704, 0.8251], ["O", 0.4486, 0.7217, 0.9459], ["O", 0.3473, 0.4172, 0.4988], ["O", 0.4139, 0.0415, 0.8463], ["O", 0.6368, 0.8131, 0.6086], ["O", 0.6081, 0.1089, 0.98], ["Ti", 0.0975, 0.8535, 0.7083], ["O", 0.8924, 0.0142, 0.6621], ["O", 0.9737, 0.2989, 0.5392], ["Ti", 0.853, 0.4927, 0.7248], ["O", 0.1971, 0.7075, 0.6201], ["O", 0.3565, 0.0381, 0.5958], ["O", 0.337, 0.4231, 0.7244], ["O", 0.5771, 0.9429, 0.8832], ["Ti", 0.3724, 0.9264, 0.5598], ["O", 0.5731, 0.7074, 0.6781], ["O", 0.9822, 0.9336, 0.9092], ["Ti", 0.1602, 0.4837, 0.8321], ["Ti", 0.3005, 0.3228, 0.7609], ["Ti", 0.1834, 0.8428, 0.6156], ["Ti", 0.5998, 0.1016, 0.5473], ["Ti", 0.5713, 0.6607, 0.9204], ["Ti", 0.1331, 0.2271, 0.6845], ["Ti", 0.4994, 0.3092, 0.6061], ["O", 0.3584, 0.757, 0.7087], ["Ta", 0.5534, 0.645, 0.83], ["O", 0.1057, 0.5291, 0.9595], ["O", 0.6411, 0.7759, 0.9189], ["O", 0.7485, 0.6529, 0.7201], ["O", 0.1146, 0.1447, 0.5112], ["O", 0.899, 0.1374, 0.7289], ["O", 0.758, 0.4618, 0.5896], ["O", 0.9356, 0.6492, 0.8637], ["Ti", 0.8449, 0.3753, 0.9284], ["O", 0.8816, 0.8778, 0.986], ["O", 0.0279, 0.226, 0.7844], ["Ti", 0.2758, 0.6929, 0.6658]]}, "structure_after_r2scan": {"lattice_angstrom": [[13.113, 0.0, 0.0], [0.0, 13.113, 0.0], [0.0, 0.0, 33.803]], "sites_fractional": [["In", 0.0198, 0.0246, 0.4762], ["In", 0.233, 0.2566, 0.4883], ["In", 0.0148, 0.5308, 0.4942], ["In", 0.2864, 0.7958, 0.4764], ["In", 0.5024, 0.9945, 0.4793], ["In", 0.7221, 0.2346, 0.4726], ["In", 0.491, 0.5095, 0.4958], ["In", 0.8142, 0.727, 0.5094], ["Sb", 0.1123, 0.3828, 0.4393], ["Sb", 0.374, 0.1379, 0.4413], ["Sb", 0.138, 0.8919, 0.429], ["Sb", 0.3859, 0.634, 0.4381], ["Sb", 0.61, 0.3894, 0.4378], ["Sb", 0.8717, 0.1268, 0.431], ["Sb", 0.6353, 0.8628, 0.4405], ["Sb", 0.8799, 0.6285, 0.4393], ["In", 0.0023, 0.2544, 0.3872], ["In", 0.265, 0.0169, 0.3854], ["In", 0.0033, 0.7554, 0.3885], ["In", 0.252, 0.5013, 0.3918], ["In", 0.5003, 0.2547, 0.3884], ["In", 0.7423, 0.992, 0.388], ["In", 0.5071, 0.7576, 0.388], ["In", 0.7492, 0.5007, 0.3897], ["Sb", 0.125, 0.125, 0.3394], ["Sb", 0.375, 0.375, 0.3394], ["Sb", 0.125, 0.625, 0.3394], ["Sb", 0.375, 0.875, 0.3394], ["Sb", 0.625, 0.125, 0.3394], ["Sb", 0.875, 0.375, 0.3394], ["Sb", 0.625, 0.625, 0.3394], ["Sb", 0.875, 0.875, 0.3394], ["In", 0.0, 0.0, 0.2909], ["In", 0.25, 0.25, 0.2909], ["In", 0.0, 0.5, 0.2909], ["In", 0.25, 0.75, 0.2909], ["In", 0.5, 0.0, 0.2909], ["In", 0.75, 0.25, 0.2909], ["In", 0.5, 0.5, 0.2909], ["In", 0.75, 0.75, 0.2909], ["Sb", 0.125, 0.375, 0.2425], ["Sb", 0.375, 0.125, 0.2425], ["Sb", 0.125, 0.875, 0.2425], ["Sb", 0.375, 0.625, 0.2425], ["Sb", 0.625, 0.375, 0.2425], ["Sb", 0.875, 0.125, 0.2425], ["Sb", 0.625, 0.875, 0.2425], ["Sb", 0.875, 0.625, 0.2425], ["In", 0.0, 0.25, 0.194], ["In", 0.25, 0.0, 0.194], ["In", 0.0, 0.75, 0.194], ["In", 0.25, 0.5, 0.194], ["In", 0.5, 0.25, 0.194], ["In", 0.75, 0.0, 0.194], ["In", 0.5, 0.75, 0.194], ["In", 0.75, 0.5, 0.194], ["Sb", 0.125, 0.125, 0.1455], ["Sb", 0.375, 0.375, 0.1455], ["Sb", 0.125, 0.625, 0.1455], ["Sb", 0.375, 0.875, 0.1455], ["Sb", 0.625, 0.125, 0.1455], ["Sb", 0.875, 0.375, 0.1455], ["Sb", 0.625, 0.625, 0.1455], ["Sb", 0.875, 0.875, 0.1455], ["In", 0.0062, 0.9917, 0.0984], ["In", 0.25, 0.2502, 0.0949], ["In", 0.0067, 0.4905, 0.0939], ["In", 0.2551, 0.7428, 0.098], ["In", 0.5047, 0.9954, 0.0986], ["In", 0.7539, 0.2494, 0.0958], ["In", 0.5133, 0.4836, 0.0963], ["In", 0.7604, 0.739, 0.097], ["Sb", 0.1358, 0.375, 0.0408], ["Sb", 0.3762, 0.1123, 0.0509], ["Sb", 0.1232, 0.8601, 0.0509], ["Sb", 0.3865, 0.6168, 0.051], ["Sb", 0.6287, 0.3617, 0.0418], ["Sb", 0.8846, 0.1198, 0.0506], ["Sb", 0.6324, 0.8687, 0.0512], ["Sb", 0.8726, 0.6129, 0.0443], ["In", 0.9966, 0.241, 0.9974], ["In", 0.2633, 0.9682, 0.0047], ["In", 0.9884, 0.7538, 0.9995], ["In", 0.2553, 0.5365, 0.9938], ["In", 0.5124, 0.2089, 0.9989], ["In", 0.7395, 0.0136, 0.0071], ["In", 0.4916, 0.7619, 0.0057], ["In", 0.73, 0.5102, 0.9937], ["O", 0.1696, 0.3186, 0.7278], ["O", 0.1561, 0.5307, 0.5234], ["O", 0.0136, 0.226, 0.6671], ["O", 0.5533, 0.068, 0.7308], ["Ti", 0.4885, 0.4175, 0.7008], ["O", 0.0567, 0.8269, 0.5937], ["Ti", 0.2194, 0.4501, 0.6977], ["Ti", 0.4997, 0.3665, 0.8361], ["Ti", 0.7799, 0.7799, 0.6163], ["O", 0.4594, 0.8886, 0.7419], ["O", 0.3207, 0.2091, 0.8962], ["O", 0.4034, 0.8327, 0.8129], ["O", 0.2327, 0.3276, 0.5453], ["Ti", 0.4709, 0.1684, 0.7127], ["O", 0.4519, 0.8171, 0.5846], ["Ti", 0.7132, 0.47, 0.808], ["Ti", 0.8434, 0.0573, 0.8349], ["Ti", 0.4368, 0.1372, 0.8811], ["O", 0.8932, 0.0617, 0.9432], ["O", 0.3485, 0.1992, 0.7394], ["O", 0.4782, 0.1985, 0.6582], ["O", 0.7237, 0.95, 0.9475], ["O", 0.8676, 0.8802, 0.5965], ["O", 0.9466, 0.1127, 0.8639], ["O", 0.4438, 0.4304, 0.6496], ["O", 0.1288, 0.1205, 0.7211], ["O", 0.291, 0.4502, 0.5962], ["Ti", 0.9905, 0.9326, 0.6277], ["O", 0.2586, 0.1017, 0.9686], ["O", 0.1288, 0.55, 0.8858], ["O", 0.7846, 0.844, 0.6713], ["O", 0.7594, 0.446, 0.7605], ["Ti", 0.2375, 0.3076, 0.6044], ["O", 0.9696, 0.6822, 0.5272], ["Ti", 0.3468, 0.5567, 0.8844], ["O", 0.2866, 0.6708, 0.9023], ["O", 0.5668, 0.6054, 0.6023], ["O", 0.128, 0.2203, 0.5901], ["Ti", 0.7823, 0.7219, 0.7778], ["Ti", 0.6766, 0.5684, 0.5719], ["O", 0.6479, 0.3489, 0.8276], ["Ti", 0.3313, 0.7782, 0.9413], ["O", 0.5087, 0.4157, 0.5802], ["Ti", 0.14, 0.6597, 0.9249], ["Ta", 0.5183, 0.7588, 0.6313], ["O", 0.2342, 0.9105, 0.7195], ["O", 0.733, 0.0454, 0.5678], ["O", 0.3801, 0.8998, 0.5064], ["Ti", 0.0634, 0.3533, 0.7728], ["Ta", 0.0631, 0.7837, 0.5395], ["O", 0.2042, 0.3809, 0.7934], ["O", 0.9842, 0.8361, 0.8355], ["O", 0.2704, 0.5527, 0.6702], ["Ti", 0.3523, 0.3429, 0.9216], ["O", 0.1629, 0.7227, 0.699], ["O", 0.8287, 0.4812, 0.8358], ["O", 0.8612, 0.3034, 0.6102], ["O", 0.7512, 0.2956, 0.528], ["O", 0.5148, 0.0052, 0.5438], ["O", 0.7776, 0.9639, 0.8654], ["Ti", 0.203, 0.1639, 0.9304], ["Ti", 0.9478, 0.5533, 0.8236], ["O", 0.7742, 0.3048, 0.8908], ["Ti", 0.8438, 0.9736, 0.5519], ["O", 0.0934, 0.0005, 0.7934], ["O", 0.2359, 0.1682, 0.6497], ["Ta", 0.8464, 0.3617, 0.5571], ["Ta", 0.6021, 0.9359, 0.7497], ["O", 0.9978, 0.3801, 0.9124], ["O", 0.8053, 0.4864, 0.9417], ["O", 0.3059, 0.8741, 0.904], ["O", 0.2018, 0.3823, 0.8719], ["O", 0.4925, 0.8722, 0.663], ["O", 0.0617, 0.1757, 0.9448], ["O", 0.3088, 0.482, 0.9343], ["Ti", 0.0061, 0.8967, 0.7887], ["O", 0.9048, 0.4697, 0.531], ["O", 0.0019, 0.9507, 0.7297], ["O", 0.1165, 0.9251, 0.6524], ["O", 0.6514, 0.7935, 0.7522], ["O", 0.8162, 0.4561, 0.6808], ["Ti", 0.8655, 0.9225, 0.9389], ["O", 0.1834, 0.7431, 0.5183], ["O", 0.1531, 0.0548, 0.898], ["O", 0.44, 0.3017, 0.9558], ["O", 0.3945, 0.5611, 0.5503], ["O", 0.2252, 0.6956, 0.9685], ["O", 0.3668, 0.2547, 0.6037], ["Ta", 0.3677, 0.9055, 0.6955], ["O", 0.7709, 0.7824, 0.8251], ["O", 0.2108, 0.3145, 0.9439], ["Ti", 0.8742, 0.7094, 0.6904], ["O", 0.8635, 0.8073, 0.7443], ["O", 0.539, 0.4946, 0.8168], ["O", 0.612, 0.5827, 0.9627], ["O", 0.3044, 0.8477, 0.6495], ["O", 0.8964, 0.9957, 0.7916], ["O", 0.1231, 0.7765, 0.8891], ["O", 0.8327, 0.6698, 0.6413], ["O", 0.0956, 0.5977, 0.804], ["Ti", 0.689, 0.2352, 0.8607], ["Ti", 0.3881, 0.7556, 0.7661], ["O", 0.9697, 0.8217, 0.6775], ["Ti", 0.1422, 0.6559, 0.7578], ["O", 0.0143, 0.8963, 0.5154], ["O", 0.5719, 0.2091, 0.5818], ["O", 0.8417, 0.8076, 0.902], ["O", 0.561, 0.5199, 0.7205], ["O", 0.0761, 0.7888, 0.7592], ["Ti", 0.1674, 0.9099, 0.9076], ["Ta", 0.0358, 0.1548, 0.5568], ["O", 0.9511, 0.6086, 0.708], ["O", 0.4259, 0.4118, 0.8801], ["O", 0.2681, 0.6871, 0.7735], ["O", 0.5813, 0.7829, 0.843], ["O", 0.4692, 0.6223, 0.8765], ["Ti", 0.8977, 0.1587, 0.6793], ["O", 0.8005, 0.8831, 0.5177], ["O", 0.1474, 0.5262, 0.7314], ["O", 0.479, 0.0813, 0.9256], ["Ti", 0.3652, 0.1261, 0.6361], ["O", 0.785, 0.2393, 0.676], ["O", 0.7357, 0.9771, 0.7308], ["O", 0.2507, 0.8965, 0.5698], ["O", 0.297, 0.543, 0.8353], ["Ta", 0.764, 0.3605, 0.646], ["O", 0.6225, 0.3492, 0.6458], ["O", 0.6725, 0.1307, 0.8986], ["O", 0.0298, 0.4271, 0.8199], ["Ti", 0.4363, 0.5248, 0.6036], ["O", 0.529, 0.2345, 0.8622], ["O", 0.4957, 0.6718, 0.7739], ["O", 0.3691, 0.8565, 0.9862], ["O", 0.8848, 0.6174, 0.7818], ["Ta", 0.276, 0.4704, 0.5392], ["O", 0.7603, 0.6842, 0.5663], ["O", 0.8678, 0.3017, 0.972], ["O", 0.1864, 0.3574, 0.6546], ["O", 0.623, 0.1275, 0.4982], ["Ti", 0.4935, 0.9129, 0.8392], ["Ti", 0.0346, 0.0938, 0.7575], ["O", 0.6548, 0.6059, 0.8706], ["O", 0.4077, 0.3262, 0.8003], ["O", 0.1677, 0.901, 0.958], ["Ti", 0.6173, 0.0386, 0.9277], ["O", 0.6792, 0.6159, 0.7928], ["Ta", 0.8575, 0.928, 0.7081], ["O", 0.9621, 0.4134, 0.743], ["O", 0.5258, 0.297, 0.7221], ["O", 0.3827, 0.0485, 0.6852], ["Ti", 0.6129, 0.6526, 0.7272], ["O", 0.0125, 0.7083, 0.9407], ["Ta", 0.1286, 0.4242, 0.9189], ["O", 0.005, 0.0404, 0.5943], ["Ti", 0.0012, 0.0739, 0.9102], ["Ta", 0.7068, 0.8367, 0.8736], ["Ti", 0.9744, 0.7705, 0.8831], ["O", 0.9222, 0.0734, 0.5273], ["O", 0.408, 0.6552, 0.6342], ["O", 0.6288, 0.5474, 0.5246], ["O", 0.5916, 0.9609, 0.8027], ["O", 0.7564, 0.1607, 0.8241], ["O", 0.4631, 0.7197, 0.9448], ["O", 0.3531, 0.4181, 0.4961], ["O", 0.4228, 0.0314, 0.8476], ["O", 0.6468, 0.802, 0.6118], ["O", 0.6196, 0.0992, 0.9804], ["Ti", 0.109, 0.8507, 0.7077], ["O", 0.8981, 0.0168, 0.6619], ["O", 0.9613, 0.2712, 0.5448], ["Ti", 0.8647, 0.5047, 0.7291], ["O", 0.2064, 0.7067, 0.6185], ["O", 0.3789, 0.0332, 0.5994], ["O", 0.3494, 0.4172, 0.7242], ["O", 0.587, 0.9323, 0.8855], ["Ti", 0.3923, 0.9238, 0.5617], ["O", 0.5803, 0.6983, 0.6809], ["O", 0.9999, 0.9273, 0.9093], ["Ti", 0.173, 0.4794, 0.8325], ["Ti", 0.3119, 0.3184, 0.7616], ["Ti", 0.1975, 0.844, 0.6138], ["Ti", 0.6135, 0.1018, 0.5506], ["Ti", 0.5821, 0.6512, 0.9197], ["Ti", 0.1441, 0.2244, 0.6847], ["Ti", 0.5127, 0.3054, 0.6126], ["O", 0.3643, 0.7493, 0.7093], ["Ta", 0.5619, 0.637, 0.8301], ["O", 0.1188, 0.5275, 0.9596], ["O", 0.6595, 0.763, 0.9195], ["O", 0.7586, 0.6427, 0.7219], ["O", 0.1189, 0.1335, 0.512], ["O", 0.9067, 0.1203, 0.7287], ["O", 0.7508, 0.4511, 0.5922], ["O", 0.9498, 0.6438, 0.8636], ["Ti", 0.8578, 0.3697, 0.9272], ["O", 0.8907, 0.8754, 0.9863], ["O", 0.0332, 0.223, 0.7814], ["Ti", 0.2804, 0.6882, 0.6643]]}, "definitions": "The barrier for holes is the channel's valence edge less the insulator's, and that for electrons is the insulator's conduction edge less the channel's. By our own rule, the glass's valence edge passes over one filled level for every 20 anions, which in oxides usually puts it 0.2 to 0.7 eV under the highest, and with nitrogen can put it further. Its conduction edge passes over up to as many empty levels that are spread over fewer than ten atoms.", "notes_on_the_results": {"caveats": ["The channel has next to no gap in this calculation, and any that the real one has would lower the barrier for electrons."]}, "run_times": ["r²SCAN and HSE06 on the channel's crystal in our DFT code (8 atoms): 59 s on 16 vCPUs (AMD EPYC).", "melt, quench and vibrations of the glass with PET-MAD, 6 runs (93 atoms): 1,829 to 2,070 s each on 4 vCPUs (AMD EPYC).", "r²SCAN relaxation of the glass in our DFT code, 6 runs (93 atoms): 192 to 493 s each on 16 vCPUs (AMD EPYC, Intel Xeon).", "levels of the glass in our DFT code, once with HSE06 and twice with dielectric-dependent PBE0, 6 runs (93 atoms): 245 to 669 s each on 16 vCPUs (AMD EPYC, Intel Xeon).", "melt and quench of the insulator on the channel with PET-MAD, 10 runs (286 atoms): 699 to 1,769 s each on 16 vCPUs (AMD EPYC, Intel Xeon).", "r²SCAN relaxation of the stack in our DFT code, 10 runs (286 atoms): 529 to 2,100 s each on 16 vCPUs (AMD EPYC, Intel Xeon)."]}